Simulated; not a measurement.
{"formula": "Sr2YPt4Sn3", "space_group": "P-4m2", "property": "orbital make-up of the electronic states", "method": {"name": "r²SCAN, with Löwdin's projections of the states", "program": "our DFT code", "known_error": "In our tests on 61 crystals, our DFT code and VASP agreed within 0.05 eV on a centre and 1 point on a share nine times in ten, but another choice of orbitals often changes a share by 10 to 60% of itself, and typically moves a centre by 0.1 eV, or by 0.3 for an early metal's d and 0.7 for a metal's p."}, "notes": ["Our DFT code projects the states on free atoms' orbitals, made orthogonal by Löwdin's method, and our own script averages over energy, so counts and shares are approximate.", "A shell's centre is the mean energy of the middle 80% of its filled states, over all its element's atoms, and its marks are the means around their 10% and 90% points. Its count includes its share of the bonds, so a formally empty shell has one too.", "Energies are from the Fermi level, and states are counted down to −12 eV, or −17 for Y 4d, Sn 5s and Sn 5p. A shell may have gaps between its marks, so its centre is a mean and needn't be a level. Weight in a distant band can pull a mark far out, and the centre too.", "Densities of states are of both spins, and are converged to about 5%, except beside narrow peaks and in dips. Those at the Fermi level are averaged over about 0.1 eV, so beside a steep edge they take in its tail.", "The rest of the states lies in shells that aren't named, such as most elements' outer s, or in no orbital, as between the atoms. Most metals' empty p shells aren't projected on, so their neighbours' counts and shares take in part of that weight.", "The empty d shell of Sr is projected on for the shares, and not for the counts.", "The d shells of Sr and Y are wide enough to take in part of the neighbours' states, so their weight in the filled states and at the Fermi level can be too high.", "These states are calculated without spin–orbit coupling, which would split Pt 5d and Sn 5p."], "structure": {"cell": {"a": 4.645, "c": 11.096}, "sites": [["Sr", "2g", 0, 0.5, 0.2706], ["Y", "1a", 0, 0, 0], ["Pt", "1c", 0.5, 0.5, 0.5], ["Pt", "1d", 0, 0, 0.5], ["Pt", "2g", 0, 0.5, 0.8571], ["Sn", "1b", 0.5, 0.5, 0], ["Sn", "2g", 0, 0.5, 0.6203]], "relaxed_in": "r²SCAN", "starting_structure": "a calculated one from the Alexandria database"}, "values": {"filled_shells": {"Y 4d": {"electrons_per_atom": 2.1, "centre_eV": -2.76, "lower_mark_eV": -5.8, "upper_mark_eV": -0.3}, "Pt 5d": {"electrons_per_atom": 9.2, "centre_eV": -3.36, "lower_mark_eV": -4.6, "upper_mark_eV": -2.0}, "Sn 5s": {"electrons_per_atom": 1.5, "centre_eV": -7.87, "lower_mark_eV": -9.3, "upper_mark_eV": -2.3}, "Sn 5p": {"electrons_per_atom": 3.0, "centre_eV": -3.17, "lower_mark_eV": -5.4, "upper_mark_eV": -0.5}}, "states_at_the_fermi_level_per_eV_per_atom": 0.42, "mean_states_per_eV_per_atom_in_ranges_from_the_fermi_level": {"−1.5 to 0 eV": 0.49, "−0.3 to 0 eV": 0.54, "0 to 0.3 eV": 0.45, "0 to 1.5 eV": 0.47}, "shares_at_the_fermi_level_percent": {"Sn 5p": 31, "Pt 5d": 21, "Sr 4d": 18, "Y 4d": 12, "Sn 5s": 3, "the rest": 15}, "states_at_the_fermi_level_per_eV_per_atom_of_its_element": {"Sr 4d": 0.37, "Y 4d": 0.53, "Pt 5d": 0.22, "Sn 5s": 0.041, "Sn 5p": 0.44}}, "ground_state": {"method": "r²SCAN", "program": "our DFT code", "energy_above_hull_meV_per_atom": 55, "magnetic_order": "none"}, "notes_on_the_results": {"notes": ["Within 1.5 eV of the Fermi level the density of states, per eV and atom and averaged over about 0.1 eV, is highest (0.64) at −0.80 eV. Within 1.5 eV of the Fermi level it is lowest (0.27) at the lower end of that range."]}, "run_times": {"this_property": ["Our DFT code, r²SCAN single point with density of states, 2 runs (10 atoms, 256 k-points, 1,176-point k-mesh for the density of states): 46 to 49 s each on 16 vCPUs (AMD EPYC).", "Of these, the runs added for the analysis of the shells (methods run: r²SCAN) used 12 vCPU-minutes.", "Of these, the runs added for the analysis of the Fermi level (methods run: r²SCAN) used 13 vCPU-minutes.", "A calculation may also rest on runs that weren't added for it."]}}